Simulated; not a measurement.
{"formula": "ScMg2Au3", "space_group": "P-3m1", "property": "plasma frequency and Fermi velocity", "method": {"name": "r²SCAN", "program": "The DFT code and BoltzTraP2 26.3.1", "known_error": "In our tests on 28 metals, its plasma frequencies missed the measured ones by 13% in the median and were mostly too high, most of all in the magnets Fe and FeSn, at 1.7 and 2.6 times the measured."}, "notes": ["BoltzTraP2 interpolated the bands from 1791 irreducible k-points. The sums over the Fermi surface are at 300 K, without spin–orbit coupling. The plasma frequency is Drude's, unscreened. All electrons are taken to have one mean free path λ, which isn't calculated. Correlations that make electrons heavier are left out."], "values": {"plasma_frequency_eV": 5.57, "rms_fermi_velocity_1e5_m_per_s": 7.3, "resistivity_times_mean_free_path_1e-16_ohm_m2": 12.3, "lowest_plasma_frequency_eV": 5.51, "highest_plasma_frequency_eV": 5.6, "resistivity_times_mean_free_path_along_best_axis_1e-16_ohm_m2": 12.2, "resistivity_times_mean_free_path_along_worst_axis_1e-16_ohm_m2": 12.4}, "structure": {"cell": {"a": 4.687, "c": 11.436}, "sites": [["Sc", "2d", "1/3", "2/3", 0.1652], ["Mg", "1a", 0, 0, 0], ["Mg", "1b", 0, 0, 0.5], ["Mg", "2d", "1/3", "2/3", 0.6622], ["Au", "2c", 0, 0, 0.2504], ["Au", "2d", "1/3", "2/3", 0.4146], ["Au", "2d", "1/3", "2/3", 0.9129]], "relaxed_in": "r²SCAN", "starting_structure": "a calculated one from the Alexandria database"}, "ground_state": {"method": "r²SCAN", "program": "dft", "energy_above_hull_meV_per_atom": 8, "magnetic_order": "none"}, "notes_on_the_results": {"notes": ["The plasma frequency is 5.60 eV in the ab plane and 5.51 along c, with a root mean square of 5.57. On their own k-mesh, these sums have 0.40 states per eV and atom at the Fermi level.", "The resistivity times λ is 12.2 × 10⁻¹⁶ Ω m² in the ab plane and 12.4 along c, with a harmonic mean of 12.3."]}, "run_times": {"this_property": ["r²SCAN single point with band energies (12 atoms, 243 k-points, bands at 50 k-points): 27 s on 4 vCPUs (AMD EPYC).", "r²SCAN single point with band energies, 9 runs (12 atoms, 243 k-points): from 11 s (bands at 119 k-points) to 28 s (bands at 896 k-points) on 16 vCPUs (AMD EPYC), summing to 3.0 min.", "BoltzTraP2, band interpolation and Boltzmann transport, 5 runs (12 atoms, 8 bands): from 8 s (303 irreducible k-points) to 29 s (1,791 irreducible k-points) on 4 vCPUs (AMD EPYC), summing to 70 s.", "Together these used 55 vCPU-minutes."]}}